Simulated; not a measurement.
{"formula": "Ag2PdBr8", "space_group": "C2/m", "property": "Bader charges", "method": {"name": "r²SCAN+rVV10, with Bader's analysis of the density", "program": "our DFT code", "known_error": "In our tests on over 100 crystals, our DFT code's and VASP's mean charges of an element differed by 0.01 e in the median, and by about 0.3 e at most, in perchlorates, where our DFT code's match a calculation with all the electrons."}, "notes": ["Sites are numbered by element in the order of the structure's list, and are given only where an element's atoms differ by 0.05 e or more.", "A Bader charge is not an oxidation state: in a salt it's usually smaller, and in an alloy it also counts how the atoms share the space.", "Our own script averages the atoms' charges, and gives any maximum of the density on a bond between two like atoms of a non-metal or metalloid to those atoms."], "caution": "The crystal's structure or ground state is in some doubt; see the notes after the results.", "structure": {"cell": {"a": 10.761, "b": 10.017, "c": 6.828, "beta": 113.5}, "sites": [["Ag", "4i", 0.1464, 0, 0.5675], ["Pd", "2a", 0, 0, 0], ["Br", "4i", 0.2404, 0, 0.2729], ["Br", "4i", 0.4086, 0, 0.8245], ["Br", "8j", 0.0653, 0.1764, 0.8028]], "relaxed_in": "r²SCAN+rVV10", "starting_structure": "a calculated one from the Alexandria database"}, "values": {"mean_charges_e": {"Ag": 0.54, "Pd": 0.71, "Br": -0.22}, "charges_of_unlike_sites_e": {"Br1": -0.24, "Br2": -0.1, "Br3": -0.28}, "mean_basin_volumes_Å3": {"Ag": 20.0, "Pd": 14.2, "Br": 34.0}}, "ground_state": {"method": "r²SCAN+rVV10", "program": "our DFT code", "energy_above_hull_meV_per_atom": 82, "magnetic_order": "none"}, "notes_on_the_results": {"notes": ["The basins leave out 3% of the cell, where the density is under 0.001 electrons per bohr³.", "The remaining notes are on the crystal's structure and ground state.", "The crystal's relaxation moved far from the starting structure.", "In our tests on compounds of Rh, Ir, Pd, Pt or Au with oxygen or a halogen, so narrow a gap in r²SCAN+rVV10 was typically 45 to 65% narrower than HSE06's, which may itself be too wide."]}, "run_times": {"this_property": ["Our DFT code, r²SCAN+rVV10 single point with Bader charges (11 atoms, 120 k-points): 10 s on 16 vCPUs (Intel Xeon)."]}}